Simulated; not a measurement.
{"formula": "LaYAg2Bi4", "space_group": "P4mm", "property": "Bader charges", "method": {"name": "r²SCAN+rVV10, with Bader's analysis of the density", "program": "our DFT code", "known_error": "In our tests on over 100 crystals, our DFT code's and VASP's mean charges of an element differed by 0.01 e in the median, and by about 0.3 e at most, in perchlorates, where our DFT code's match a calculation with all the electrons."}, "notes": ["Sites are numbered by element in the order of the structure's list, and are given only where an element's atoms differ by 0.05 e or more.", "A Bader charge is not an oxidation state: in a salt it's usually smaller, and in an alloy it also counts how the atoms share the space.", "Our own script averages the atoms' charges, and gives any maximum of the density on a bond between two like atoms of a non-metal or metalloid to those atoms.", "Electrons between the atoms, as in an electride, count as an atom's unless the density has a maximum there.", "The values leave out spin–orbit coupling."], "values": {"mean_charges_e": {"La": 1.45, "Y": 1.66, "Ag": -0.26, "Bi": -0.65}, "charges_of_unlike_sites_e": {"Bi1": -0.75, "Bi2": -0.73, "Bi3": -0.55}, "mean_basin_volumes_Å3": {"La": 23.6, "Y": 17.5, "Ag": 21.6, "Bi": 32.9}}, "structure": {"cell": {"a": 4.516, "c": 10.585}, "sites": [["La", "1a", 0, 0, 0], ["Y", "1b", 0.5, 0.5, 0.4919], ["Ag", "2c", 0.5, 0, 0.7377], ["Bi", "1a", 0, 0, 0.5589], ["Bi", "1b", 0.5, 0.5, 0.9188], ["Bi", "2c", 0.5, 0, 0.2522]], "relaxed_in": "r²SCAN+rVV10", "starting_structure": "a calculated one from the Open Quantum Materials Database"}, "ground_state": {"method": "r²SCAN+rVV10", "program": "our DFT code", "energy_above_hull_meV_per_atom": 23, "magnetic_order": "none"}, "notes_on_the_results": {"notes": ["The remaining notes are on the crystal's structure and ground state.", "Spin–orbit coupling takes the ground state's density of states at the Fermi level from 0.40 to 0.30 per eV per atom."]}, "run_times": {"this_property": ["Our DFT code, r²SCAN+rVV10 single point with Bader charges (8 atoms, 384 k-points): 40 s on 4 vCPUs (AMD EPYC)."]}}